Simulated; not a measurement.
{"formula": "MnFe3P2", "space_group": "Pm", "property": "orbital make-up of the electronic states", "method": {"name": "r²SCAN, with Löwdin's projections of the states", "program": "our DFT code", "known_error": "In our tests on 61 crystals, our DFT code and VASP agreed within 0.05 eV on a centre and 1 point on a share nine times in ten, but another choice of orbitals often changes a share by 10 to 60% of itself, and typically moves a centre by 0.1 eV, or by 0.3 for an early metal's d and 0.7 for a metal's p."}, "notes": ["Our DFT code projects the states on free atoms' orbitals, made orthogonal by Löwdin's method, and our own script averages over energy, so counts and shares are approximate.", "A shell's centre is the mean energy of the middle 80% of its filled states, over all its element's atoms, and its marks are the means around their 10% and 90% points. Its count includes its share of the bonds, so a formally empty shell has one too.", "Energies are from the Fermi level, and states are counted down to −12 eV, or −17 for P 3p. A shell may have gaps between its marks, so its centre is a mean and needn't be a level. Weight in a distant band can pull a mark far out, and the centre too.", "Densities of states are of both spins, and are converged to about 5%, except beside narrow peaks and in dips. Those at the Fermi level are averaged over about 0.1 eV, so beside a steep edge they take in its tail.", "The rest of the states lies in shells that aren't named, such as most elements' outer s, or in no orbital, as between the atoms. Most metals' empty p shells aren't projected on, so their neighbours' counts and shares take in part of that weight.", "The remaining notes are on the crystal's structure and ground state.", "r²SCAN puts the magnetic metals Cr, Fe and Co too low in energy beside many of their compounds, so one that has been made can seem unstable, most of all where that element is among its competing phases.", "r²SCAN can give a metal moments that are too large, or that the real one lacks, and can choose the wrong order."], "caution": "The crystal's structure or ground state is in some doubt; see the notes after the results.", "values": {"filled_shells": {"Mn 3d": {"electrons_per_atom": 5.7, "centre_eV": -3.02, "lower_mark_eV": -5.5, "upper_mark_eV": -1.2}, "Fe 3d": {"electrons_per_atom": 6.9, "centre_eV": -2.77, "lower_mark_eV": -5.5, "upper_mark_eV": -0.9}, "P 3p": {"electrons_per_atom": 3.8, "centre_eV": -5.85, "lower_mark_eV": -7.9, "upper_mark_eV": -2.8}}, "states_at_the_fermi_level_per_eV_per_atom": 0.46, "mean_states_per_eV_per_atom_in_ranges_from_the_fermi_level": {"−1.5 to 0 eV": 0.72, "−0.3 to 0 eV": 0.43, "0 to 0.3 eV": 0.68, "0 to 1.5 eV": 0.85}, "shares_at_the_fermi_level_percent": {"Fe 3d": 63, "Mn 3d": 15, "P 3p": 14, "the rest": 8}, "states_at_the_fermi_level_per_eV_per_atom_of_its_element": {"Mn 3d": 0.41, "Fe 3d": 0.59, "P 3p": 0.2}}, "structure": {"cell": {"a": 5.935, "b": 3.306, "c": 10.411, "beta": 90.15}, "sites": [["Mn", "1a", 0, 0, 0], ["Mn", "1a", 0.0954, 0, 0.7068], ["Mn", "1a", 0.5026, 0, 0.5013], ["Fe", "1a", 0.0972, 0, 0.2879], ["Fe", "1a", 0.5931, 0, 0.2094], ["Fe", "1a", 0.5994, 0, 0.791], ["Fe", "1b", 0.157, 0.5, 0.4971], ["Fe", "1b", 0.274, 0.5, 0.1279], ["Fe", "1b", 0.274, 0.5, 0.8707], ["Fe", "1b", 0.6563, 0.5, 0.9999], ["Fe", "1b", 0.7734, 0.5, 0.3695], ["Fe", "1b", 0.7728, 0.5, 0.6265], ["P", "1a", 0.4166, 0, 0.9978], ["P", "1a", 0.9181, 0, 0.497], ["P", "1b", 0.3931, 0.5, 0.337], ["P", "1b", 0.392, 0.5, 0.663], ["P", "1b", 0.8917, 0.5, 0.1622], ["P", "1b", 0.8927, 0.5, 0.8363]], "relaxed_in": "r²SCAN", "starting_structure": "a calculated one from the Materials Project"}, "ground_state": {"method": "r²SCAN", "program": "our DFT code", "energy_above_hull_meV_per_atom": 27, "magnetic_order": "ferromagnetic", "kind_of_order_is_decided_in_this_method": false}, "notes_on_the_results": {"notes": ["Within 1.5 eV of the Fermi level the density of states, per eV and atom and averaged over about 0.1 eV, is highest (1.26) at −1.35 eV. Within 1.5 eV of the Fermi level it is lowest (0.42) at −0.15 eV.", "The remaining notes are on the crystal's structure and ground state.", "The magnetic order is undecided, since the lowest states are too close to rank with confidence."]}, "run_times": {"this_property": ["Our DFT code, r²SCAN single point with density of states (18 atoms, 264 k-points, 1,540-point k-mesh for the density of states, spin-polarised): 11 min on 16 vCPUs (Intel Xeon)."]}}